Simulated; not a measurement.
{"formula": "Zn2Ga5Al2", "space_group": "P-1", "property": "orbital make-up of the electronic states", "method": {"name": "r²SCAN, with Löwdin's projections of the states", "program": "our DFT code", "known_error": "In our tests on 61 crystals, our DFT code and VASP agreed within 0.05 eV on a centre and 1 point on a share nine times in ten, but another choice of orbitals often changes a share by 10 to 60% of itself, and typically moves a centre by 0.1 eV, or by 0.3 for an early metal's d and 0.7 for a metal's p."}, "notes": ["Our DFT code projects the states on free atoms' orbitals, made orthogonal by Löwdin's method, and our own script averages over energy, so counts and shares are approximate.", "A shell's centre is the mean energy of the middle 80% of its filled states, over all its element's atoms, and its marks are the means around their 10% and 90% points. Its count includes its share of the bonds, so a formally empty shell has one too.", "In our tests against measurement (in arXiv:1505.05245 and arXiv:2007.11150), r²SCAN put the d states of Zn and Cd 1.6 to 3.2 eV too high.", "Energies are from the Fermi level, and states are counted down to −17 eV. A shell may have gaps between its marks, so its centre is a mean and needn't be a level. Weight in a distant band can pull a mark far out, and the centre too.", "Densities of states are of both spins, and are converged to about 5%, except beside narrow peaks and in dips. Those at the Fermi level are averaged over about 0.1 eV, so beside a steep edge they take in its tail.", "The rest of the states lies in shells that aren't named, such as most elements' outer s, or in no orbital, as between the atoms. Most metals' empty p shells aren't projected on, so their neighbours' counts and shares take in part of that weight."], "structure": {"cell": {"a": 4.812, "b": 5.576, "c": 6.192, "alpha": 94.62, "beta": 95.09, "gamma": 107.23}, "sites": [["Zn", "2i", 0.1563, 0.3997, 0.3606], ["Ga", "1a", 0, 0, 0], ["Ga", "2i", 0.3939, 0.7575, 0.8232], ["Ga", "2i", 0.3913, 0.2763, 0.7618], ["Al", "2i", 0.2047, 0.9088, 0.3974]], "relaxed_in": "r²SCAN", "starting_structure": "a calculated one from the Alexandria database"}, "values": {"filled_shells": {"Zn 3d": {"electrons_per_atom": 9.9, "centre_eV": -7.84, "lower_mark_eV": -8.2, "upper_mark_eV": -7.4}, "Ga 4s": {"electrons_per_atom": 1.2, "centre_eV": -5.88, "lower_mark_eV": -10.3, "upper_mark_eV": -1.3}, "Ga 4p": {"electrons_per_atom": 2.1, "centre_eV": -4.13, "lower_mark_eV": -9.0, "upper_mark_eV": -0.8}, "Al 3p": {"electrons_per_atom": 2.2, "centre_eV": -4.61, "lower_mark_eV": -9.4, "upper_mark_eV": -1.0}}, "states_at_the_fermi_level_per_eV_per_atom": 0.34, "mean_states_per_eV_per_atom_in_ranges_from_the_fermi_level": {"−1.5 to 0 eV": 0.32, "−0.3 to 0 eV": 0.34, "0 to 0.3 eV": 0.34, "0 to 1.5 eV": 0.36}, "shares_at_the_fermi_level_percent": {"Ga 4p": 46, "Ga 4s": 18, "Al 3p": 14, "Zn 3d": 1, "the rest": 21}, "states_at_the_fermi_level_per_eV_per_atom_of_its_element": {"Zn 3d": 0.012, "Ga 4s": 0.11, "Ga 4p": 0.28, "Al 3p": 0.22}}, "ground_state": {"method": "r²SCAN", "program": "our DFT code", "energy_above_hull_meV_per_atom": 101, "magnetic_order": "none"}, "notes_on_the_results": {"notes": ["Within 1.5 eV of the Fermi level the density of states, per eV and atom and averaged over about 0.1 eV, is highest (0.40) at +1.20 eV. Within 1.5 eV of the Fermi level it is lowest (0.29) at −0.75 eV."]}, "run_times": {"this_property": ["Our DFT code, r²SCAN single point with density of states (9 atoms, 336 k-points, 2,145-point k-mesh for the density of states): 39 s on 16 vCPUs (AMD EPYC)."]}}